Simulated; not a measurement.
{"formula": "RbK2Bi", "space_group": "Fm-3m", "property": "band gap", "method": {"name": "HSE06, without phonons or spin–orbit coupling, but for the values that name the coupling", "program": "our DFT code", "known_error": "In our tests on 56 compounds of Tl, Pb or Bi, HSE06 without spin–orbit coupling missed the measured gap by 0.5 eV on average, and was usually too wide."}, "notes": ["The change that spin–orbit coupling makes to the gap is from HSE06 made self-consistent with it.", "The gap with the coupling is the one to compare with measurement.", "In our tests on 16 gaps under 4 eV, HSE06 with the coupling was 0.2 eV narrower than measured on average, and it can be 1 eV narrower in an ionic crystal.", "The remaining notes are on the crystal's structure and ground state.", "The ground state's two gaps alone don't show whether spin–orbit coupling has inverted the bands."], "caution": "Some of these results are doubtful; see the notes after them.", "structure": {"cell": {"a": 8.598}, "sites": [["Rb", "4a", 0, 0, 0], ["K", "8c", 0.25, 0.25, 0.25], ["Bi", "4b", 0.5, 0.5, 0.5]], "relaxed_in": "r²SCAN+rVV10", "starting_structure": "a calculated one from the Alexandria database"}, "values": {"band_gap_eV": 0.83, "gap_type": "direct", "valence_top_at": "Γ", "conduction_bottom_at": "Γ", "least_direct_gap_eV": 0.83, "band_gap_with_spin_orbit_eV": 0.35, "least_direct_gap_with_spin_orbit_eV": 0.35}, "ground_state": {"method": "r²SCAN+rVV10", "program": "our DFT code", "energy_above_hull_meV_per_atom": 0, "band_gap_eV": 0.83, "band_gap_with_spin_orbit_eV": 0.42, "magnetic_order": "none"}, "notes_on_the_results": {"notes": ["In so narrow a gap the coupling may have inverted the bands, which this calculation doesn't check.", "The remaining notes are on the crystal's structure and ground state.", "An estimate puts this formula's other structure higher. It rests on a stored DFT result in VASP's r²SCAN+rVV10, shifted by a fit to the scale of our DFT code's r²SCAN+rVV10. Only the shift depends on a structure that a learned potential relaxed."]}, "run_times": {"this_property": ["Our DFT code, HSE06 single point with band energies (4 atoms, 5×5×5 k-mesh, bands at 3 k-points): 9 s on 16 vCPUs (AMD EPYC).", "Our DFT code, HSE06+SOC single point (4 atoms, 5×5×5 k-mesh): 44 s on 16 vCPUs (AMD EPYC).", "Together these used 14 vCPU-minutes."]}}